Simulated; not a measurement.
{"formula": "LaYCo6", "space_group": "R3m", "property": "plasma frequency and Fermi velocity", "method": {"name": "r²SCAN", "program": "The DFT code and BoltzTraP2 26.3.1", "known_error": "In our tests on 28 metals, its plasma frequencies missed the measured ones by 13% in the median and were mostly too high, most of all in the magnets Fe and FeSn, at 1.7 and 2.6 times the measured."}, "notes": ["BoltzTraP2 interpolated the bands from 484 irreducible k-points. The sums over the Fermi surface are at 300 K, without spin–orbit coupling. The plasma frequency is Drude's, unscreened. All electrons are taken to have one mean free path λ, which isn't calculated. Correlations that make electrons heavier are left out.", "These are the figures of the magnetic order that is given, and can change much with that order.", "The remaining notes are on the crystal's structure and ground state.", "r²SCAN puts the magnetic metals Cr, Fe and Co too low in energy beside many of their compounds, so one that has been made can seem unstable, most of all where that element is among its competing phases.", "r²SCAN can give a metal moments that are too large, or that the real one lacks, and can choose the wrong order."], "structure": {"cell": {"a": 5.087, "c": 49.01}, "sites": [["La", "3a", 0, 0, 0], ["La", "3a", 0, 0, 0.1427], ["La", "3a", 0, 0, 0.5], ["Y", "3a", 0, 0, 0.0709], ["Y", "3a", 0, 0, 0.5721], ["Y", "3a", 0, 0, 0.6423], ["Co", "3a", 0, 0, 0.2353], ["Co", "3a", 0, 0, 0.3212], ["Co", "3a", 0, 0, 0.4074], ["Co", "3a", 0, 0, 0.7339], ["Co", "3a", 0, 0, 0.8213], ["Co", "3a", 0, 0, 0.9089], ["Co", "9b", 0.1565, 0.8435, 0.8667], ["Co", "9b", 0.1575, 0.8425, 0.3651], ["Co", "9b", 0.1767, 0.8233, 0.4426], ["Co", "9b", 0.1762, 0.8238, 0.9442]], "relaxed_in": "r²SCAN", "starting_structure": "a guess, made by putting other elements into another crystal's structure, and relaxing or resizing it with learned potentials"}, "values": {"plasma_frequency_eV": 2.61, "rms_fermi_velocity_1e5_m_per_s": 2.22, "resistivity_times_mean_free_path_1e-16_ohm_m2": 19.9, "lowest_plasma_frequency_eV": 2.47, "highest_plasma_frequency_eV": 2.68, "resistivity_times_mean_free_path_along_best_axis_1e-16_ohm_m2": 17.3, "resistivity_times_mean_free_path_along_worst_axis_1e-16_ohm_m2": 28.6, "spin_polarisation_of_current_percent": 44}, "ground_state": {"method": "r²SCAN", "program": "dft", "energy_above_hull_meV_per_atom": 82, "magnetic_order": "ferromagnetic"}, "notes_on_the_results": {"notes": ["The plasma frequency is 2.68 eV in the ab plane and 2.47 along c, with a root mean square of 2.61.", "The resistivity times λ is 17.3 × 10⁻¹⁶ Ω m² in the ab plane and 28.6 along c, with a harmonic mean of 19.9.", "The mean plasma frequency is 2.21 eV for the majority spin and 1.39 eV for the minority spin, which add in squares. In these sums the two spins have 0.21 and 0.60 states per eV and atom, with root-mean-square velocities of 3.71 and 1.37 × 10⁵ m/s. With one relaxation time, the current's spin polarisation is 44%, in favour of the majority spin."]}, "run_times": {"this_property": ["r²SCAN single point with band energies, 12 runs (24 atoms, 338 k-points, spin-polarised): from 2.3 min (bands at 30 k-points) to 7.7 min (bands at 160 k-points) on 16 vCPUs (Intel Xeon), summing to 59 min.", "BoltzTraP2, band interpolation and Boltzmann transport, 4 runs (24 atoms): from 5 s (38 bands, 170 irreducible k-points) to 7 s (37 bands, 484 irreducible k-points) on 4 vCPUs, summing to 25 s.", "Together these used 16 vCPU-hours."]}}